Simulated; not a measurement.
{"formula": "Ag2InGaTe4", "space_group": "I-4", "property": "refractive index and optical absorption", "method": {"name": "r²SCAN+rVV10 by independent particles, moved to HSE06's gap, without excitons, local fields, phonons or spin–orbit coupling", "program": "dft", "known_error": "In our tests on 54 crystals with direct gaps over 1.2 eV, it missed the refractive index measured below the gap by 3% on average, while Abbe numbers were about a quarter too high, and absorption near the edge was often only half the measured."}, "notes": ["If p, d or f levels of Te form a band edge, spin–orbit coupling mixes them, which can shrink the spread between polarisations.", "The onsets share the error of HSE06's gap. In our tests on 80 compounds of Cu or Ag, HSE06 missed the measured gap by 0.35 eV on average, and was usually too narrow.", "The remaining notes are on the crystal's structure and ground state.", "r²SCAN+rVV10 puts Cu's and Ag's filled d levels too high, so such a compound's gap is typically 0.6 to 1.1 eV too narrow, and can close.", "With spin–orbit coupling a gap in r²SCAN+rVV10 is usually too narrow, so it needn't be nearer the real one than the gap without."], "caution": "Some of these results are doubtful; see the notes after them.", "structure": {"cell": {"a": 6.4, "c": 12.415}, "sites": [["Ag", "2a", 0, 0, 0], ["Ag", "2c", 0, 0.5, 0.25], ["In", "2b", 0, 0, 0.5], ["Ga", "2d", 0, 0.5, 0.75], ["Te", "8g", 0.2373, 0.2573, 0.8697]], "relaxed_in": "r²SCAN+rVV10", "starting_structure": "a calculated one from the Materials Project"}, "values": {"refractive_index_at_long_wavelengths": 3.02, "electronic_permittivity": 9.12, "refractive_index_at_589_nm": 3.66, "birefringence_at_long_wavelengths": 0.002, "birefringence_at_589_nm": 0.001, "abbe_number": null, "onset_of_direct_absorption_at_1_per_μm_eV": 1.25, "onset_above_band_gap_eV": 0.11, "onset_of_direct_absorption_at_10_per_μm_eV": 2.15, "direct_absorption_at_589_nm_per_μm": 9.1, "efficiency_of_an_ideal_solar_cell_0.5_μm_thick_by_direct_absorption_percent": 29.8}, "ground_state": {"method": "r²SCAN+rVV10", "program": "dft", "energy_above_hull_meV_per_atom": 2, "magnetic_order": "none"}, "notes_on_the_results": {"notes": ["Every transition is moved up by 0.45 eV, which makes the least direct gap 1.13 eV, as in HSE06. That is also its band gap.", "The transition across r²SCAN+rVV10's least direct gap, at Γ, is allowed: its Kane energy 2|p|²/m is 3.2 eV, as a mean over polarisations (0.00 across c and 9.5 along c). Another strong transition lies only 0.11 eV higher, and isn't counted.", "Some polarisation reaches 1 per μm at 1.16 eV, and at 1.27 eV all of them do, a spread of 0.11 eV. By axis, it is first reached at 1.27 eV across c and 1.16 eV along c.", "Up to 8 eV, the mean ε₂, smoothed, has peaks of 10 at 2.6 eV and 12 at 5.0 eV.", "Light of 589 nm lies above the direct gap, so the index there is the real part of a complex one, which we haven't tested and which can change fast with the wavelength. The mean index rises by 0.0869 from 656 to 486 nm, for an Abbe number of 30.6, which doesn't count, since the crystal absorbs at or near those wavelengths.", "Sunlight (AM1.5G) offers 43.3 mA/cm² above the band gap of 1.13 eV, of which a film 500 nm thick on a mirror, with no reflection at its front, absorbs 38.7. With only the radiative loss of a perfect absorber with that gap, a film's efficiency would be 29.8%.", "Spin–orbit coupling, which is left out, narrows the least direct gap by 0.23 eV, and may move the onsets by as much. The absorption at 589 nm could then be much stronger."]}, "run_times": {"this_property": ["HSE06 single point, 2 runs (8 atoms, 75 k-points): 57 s each on 16 vCPUs (AMD EPYC).", "r²SCAN+rVV10 single point with independent-particle optics, 2 runs (8 atoms, 128 k-points): 34 s (1 k-point for the optics, 14 empty bands) and 2.6 min (45 empty bands) on 4 vCPUs (AMD EPYC).", "Together these used 43 vCPU-minutes."]}}